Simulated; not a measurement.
{"formula": "Sr3MgTa2O9", "space_group": "P-3m1", "property": "large polarons", "method": {"name": "r²SCAN, by Fröhlich's model and Feynman's solution of it, from the band masses, the Born charges and the vibrations at Γ", "program": "dft", "known_error": "In our tests on six simple semiconductors and halides, the electrons' coupling lay within 20% of the value that follows from measurements in five (listed by Devreese, arXiv:cond-mat/0004497) and was half of it in CuCl (whose measured phonon we took from memory), and holes, edges of d or f bands and compounds of Pb, Bi or Po weren't tested."}, "notes": ["Spin–orbit coupling is left out. Where the edge is made of the p, d or f levels of Ta, it can change a mass severalfold, and the other values change with the mass.", "Masses are in electron masses, at the polar phonons' energy from each band edge, and α is the Fröhlich coupling. The model leaves out short-range forces, which can trap a carrier whatever its α.", "The remaining notes are on the crystal's structure and ground state.", "A real form can lie above another if it is made at high pressure or temperature. DFT can also misrank two forms, as r²SCAN puts rutile above anatase, and hcp Co above bcc.", "In a wide-gap oxide of Ti, V, Nb, Ta, Mo or W, the gap in r²SCAN is typically 0 to 15% below the measured edge of absorption, by our tests."], "caution": "Some of these results are doubtful; see the notes after them.", "structure": {"cell": {"a": 5.656, "c": 6.954}, "sites": [["Sr", "1a", 0, 0, 0], ["Sr", "2d", "1/3", "2/3", 0.3376], ["Mg", "1b", 0, 0, 0.5], ["Ta", "2d", "1/3", "2/3", 0.8209], ["O", "3e", 0.5, 0, 0], ["O", "6i", 0.1692, 0.8308, 0.672]], "relaxed_in": "r²SCAN", "starting_structure": "a calculated one from the Materials Project"}, "values": {"electron_frohlich_coupling": null, "electron_polaron_binding_meV": null, "electron_polaron_mass_m_e": null, "hole_frohlich_coupling": null, "hole_polaron_binding_meV": null, "hole_polaron_mass_m_e": null, "mean_longitudinal_polar_phonon_meV": null}, "ground_state": {"method": "r²SCAN", "program": "dft", "energy_above_hull_meV_per_atom": 10, "magnetic_order": "none"}, "notes_on_the_results": {"notes": ["A vibration at Γ is too near zero to tell whether the crystal would distort. It lies at 23i cm⁻¹, and its kinetic energy is 100% O.", "ε∞ is 4.02. What follows is for the undistorted crystal, and leaves out any vibration that stays imaginary with the long wave's own field. By the others, 1/ε∞ − 1/ε₀, as a mean over directions, is 0.225. The longitudinal polar modes that screen most lie between 43 and 98 meV. Of all this, only ε∞ counts as a value.", "Electrons, at Γ: the conductivity mass is 0.71, and α uses ⟨√m⟩² = 0.72. Summed over the polar modes, α is 2.89, and with a mean phonon of 64 meV the length √(ħ/2mω) is 9.1 Å. The polaron is bound by 191 meV, and its mass is 1.3. None of these numbers for the electrons counts as a value, since the crystal may distort.", "Holes, at A: the conductivity mass is 1.9, and α uses ⟨√m⟩² = 1.8, over 3 bands. Summed over the polar modes, α is 4.56, and with a mean phonon of 64 meV the length √(ħ/2mω) is 5.8 Å. The polaron is bound by 311 meV, and its mass is 6.2. The bands' mixing, which is left out, would make the polaron heavier. By direction and band, the masses run from about 0.88 to 8.0 or more, so one mass stands for them only roughly. So heavy a carrier, with so short a length, may really be a small polaron, which this model doesn't describe. None of these numbers for the holes counts as a value, since the crystal may distort.", "The remaining notes are on the crystal's structure and ground state.", "The crystal lies 10 meV per atom above another structure of this formula, one from our own calculations in space group P-3c1."]}, "run_times": {"this_property": ["r²SCAN DFPT Γ-point phonons, permittivity and Born charges with their ground state (15 atoms, 4×4×4 k-mesh, 4×4×4 k-mesh for the density and further k-points of its own for the field's response): 26 s on 16 vCPUs (AMD EPYC).", "r²SCAN single point with band energies, 2 runs (15 atoms, 4×4×4 k-mesh, bands at 56 k-points): 15 to 16 s each on 4 vCPUs (AMD EPYC).", "Together these used 9.0 vCPU-minutes."]}}